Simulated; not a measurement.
{"formula": "Cs3Lu2Cl9", "space_group": "R-3c", "property": "electronic permittivity and Born charges", "method": {"name": "HSE06 perturbation theory, with the ions held, on the structure from r²SCAN+rVV10", "program": "dft", "known_error": "In our tests of HSE06 on 19 crystals without moments, the electronic permittivity was typically 2% from the measured one, and at worst 35% too low."}, "notes": ["The indices and the reflectance, at normal incidence, hold well below the gap and above the vibrations, and the polarisability is by Clausius and Mossotti's relation.", "Tensors have x along a and y in the plane of a and b, and a Born tensor is that of the atom at its site's listed position, with a row for each direction of the field. An element's sites are numbered in the structure's order.", "The structure's stability wasn't tested in HSE06.", "The remaining notes are on the crystal's structure and ground state.", "The gap of a halide in r²SCAN+rVV10 is typically 25 to 35% too narrow, by our tests."], "values": {"electronic_permittivity": 2.77, "refractive_index": 1.66, "principal_refractive_indices": [1.664, 1.664, 1.664], "birefringence": 0.0, "reflectance_below_the_gap": 0.062, "electronic_polarisability_Å3_per_formula_unit": 37.7, "electronic_permittivity_tensor": [[2.77, 0, 0], [0, 2.77, 0], [0, 0, 2.77]], "born_charges_e": [{"site": "Cs", "mean": 1.37, "tensor": [[1.39, 0, 0], [0, 1.39, 0.02], [0, -0.02, 1.33]]}, {"site": "Lu", "mean": 3.15, "tensor": [[3.07, -0.01, 0], [0.01, 3.07, 0], [0, 0, 3.31]]}, {"site": "Cl1", "mean": -1.17, "tensor": [[-1.35, 0, 0], [0, -0.74, 0], [0, 0, -1.41]]}, {"site": "Cl2", "mean": -1.15, "tensor": [[-1.01, 0.28, 0.19], [0.28, -1.39, -0.35], [0.24, -0.44, -1.06]]}]}, "structure": {"cell": {"a": 12.796, "c": 18.019}, "sites": [["Cs", "18e", 0.3387, 0, 0.25], ["Lu", "12c", 0, 0, 0.1491], ["Cl", "18e", 0.8456, 0, 0.25], ["Cl", "36f", 0.0052, 0.1758, 0.4142]], "relaxed_in": "r²SCAN+rVV10", "starting_structure": "a calculated one from the Open Quantum Materials Database"}, "ground_state": {"method": "r²SCAN+rVV10", "program": "dft", "energy_above_hull_meV_per_atom": 0, "magnetic_order": "none"}, "run_times": {"this_property": ["HSE06 single point (28 atoms, 4 k-points): 17 s on 16 vCPUs (AMD EPYC).", "HSE06 DFPT permittivity and Born charges with their ground state (28 atoms, 4 k-points, further k-points of its own for the field's response): 62 s on 32 vCPUs (AMD EPYC).", "Together these used 38 vCPU-minutes."]}}